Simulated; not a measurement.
{"formula": "Ba2CaZn3F12", "space_group": "R-3m", "property": "effective masses", "method": {"name": "r²SCAN without spin–orbit coupling or phonons, as the bare bands' conductivity masses, averaged over each edge's carriers at 300 K", "program": "The DFT code and BoltzTraP2 26.3.1", "known_error": "In our tests against HSE06 with spin–orbit coupling, r²SCAN's mean masses were 8% off for the electrons of 12 semiconductors and 13% off for the holes of nine, which were mostly too light."}, "notes": ["A carrier's mass is the harmonic mean over directions.", "The distance to the next band is the least at one k-point, among the states within 0.1 eV of the edge.", "Values are capped at 50 mₑ. A heavier mass is only rough, and the interpolation's noise can make it far too light.", "The remaining notes are on the crystal's structure and ground state.", "The gap of a halide in r²SCAN is typically 25 to 35% too narrow, by our tests."], "structure": {"cell": {"a": 7.255, "c": 16.894}, "sites": [["Ba", "6c", 0, 0, 0.3879], ["Ca", "3a", 0, 0, 0], ["Zn", "9d", 0.5, 0, 0.5], ["F", "18h", 0.1376, 0.8624, 0.1401], ["F", "18h", 0.1484, 0.8516, 0.7132]], "relaxed_in": "r²SCAN", "starting_structure": "a calculated one from the Alexandria database"}, "values": {"electron_mass_mₑ": 0.52, "electron_masses_by_direction_mₑ": {"in the ab plane": 0.52, "along c": 0.54}, "electron_density_of_states_mass_mₑ": 0.52, "effective_density_of_conduction_states_at_300_K_per_cm3": 9.3e+18, "conduction_bottom_at": "Γ", "distance_to_the_next_conduction_band_eV": 1.45, "hole_mass_mₑ": 1.9, "hole_masses_by_direction_mₑ": {"in the ab plane": 1.3, "along c": "over 50"}, "hole_density_of_states_mass_mₑ": 4.4, "effective_density_of_valence_states_at_300_K_per_cm3": 2.3e+20, "valence_top_at": "Γ", "distance_to_the_next_valence_band_eV": 0.36}, "ground_state": {"method": "r²SCAN", "program": "dft", "energy_above_hull_meV_per_atom": 100, "magnetic_order": "none"}, "notes_on_the_results": {"notes": ["Holes, whose edge lies at Γ: 1.28 mₑ in the ab plane and 2400 along c, with a harmonic mean of 1.92. Their density-of-states mass, with all bands and valleys, is 4.39 mₑ. At the edge's own wavevector, the next band lies 0.44 eV lower. Among the states within 0.1 eV of the edge, that vertical distance falls to about 0.36 eV."]}, "run_times": {"this_property": ["r²SCAN single point with band energies, 2 runs (18 atoms, 50 k-points): 9 s (bands at 1 k-point) and 15 s (bands at 32 k-points) on 4 vCPUs (AMD EPYC).", "r²SCAN single point with band energies, 4 runs (18 atoms, 50 k-points): from 15 s (bands at 113 k-points) to 32 s (bands at 320 k-points) on 16 vCPUs (AMD EPYC), summing to 82 s.", "BoltzTraP2, band interpolation and Boltzmann transport (18 atoms, 4 bands, 245 irreducible k-points): 4 s on 4 vCPUs (AMD EPYC).", "Together these used 24 vCPU-minutes."]}}